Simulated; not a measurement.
{"formula": "KI", "space_group": "Fm-3m", "property": "relaxed structure and ground state", "method": {"name": "PBE+D3", "program": "dft", "in_general": "The crystal is relaxed with density functional theory in a plane-wave PAW code, using PBE+D3, with spin. That is PBE, a GGA functional, with the D3(BJ) correction for dispersion forces. DFT starts from a learned potential's guess (PET-MAD or PET-OMat) where that lies near the starting structure, and from the starting structure too where the guess goes far. A few collinear magnetic orders are tried wherever a moment survives, and the relaxation keeps the starting symmetry unless such an order lowers it. All this is at 0 K, for perfectly ordered crystals, without zero-point energy, spin–orbit coupling or a Hubbard U.", "caveats": ["Spin–orbit coupling, which is left out, may narrow this gap. In our tests on 207 iodides, pooled over methods from PBE and r²SCAN to hybrids and G₀W₀, it took 0.2 eV off the gap in the median, and up to 0.5."]}, "values": {"volume_Å3_per_atom": 42.97, "density_g_per_cm3": 3.21, "formation_energy_eV_per_atom": -1.522, "band_gap_eV": 4.03, "least_direct_gap_eV": 4.03, "magnetic_order": "none"}, "structure": {"cell": {"a": 7.005}, "sites": [["K", "4a", 0, 0, 0], ["I", "4b", 0.5, 0.5, 0.5]], "relaxed_in": "PBE+D3", "starting_structure": "a measured one from the Crystallography Open Database", "before_relaxation": {"space_group": "Fm-3m", "cell": {"a": 7.049}, "sites": [["K", "4a", 0, 0, 0], ["I", "4b", 0.5, 0.5, 0.5]]}}, "measured": ["Measured at an unlisted temperature: a = 7.066 Å (Wyckoff, Crystal Structures, volume 1, 1963; COD 9008654). The relaxed volume is 2.6% smaller.", "The calculation began from the structure of COD 9009735 (the Crystallography Open Database).", "That cell is probably in kX units, and so 0.2% too short, which makes its volume 0.6% too small."], "notes_on_the_results": {"notes": ["Relaxed KI: space group Fm-3m, 2 atoms in the primitive cell, 42.97 Å³ per atom, 3.21 g/cm³", "Neighbours: K has 6 I at 3.50 Å [KI₆ octahedron]. I has 6 K at 3.50 Å.", "Formation energy: −1.522 eV per atom, from bcc K (space group Im-3m) and solid I₂ (space group Cmce).", "Magnetism: no moments survive from a start with parallel spins.", "Band gap (PBE+D3): 4.03 eV, direct, at Γ. Spin–orbit coupling, which is left out, may narrow this gap. In our tests on 207 iodides, pooled over methods from PBE and r²SCAN to hybrids and G₀W₀, it took 0.2 eV off the gap in the median, and up to 0.5."]}, "run_times": {"this_calculation": ["PBE+D3 single point (2 atoms, 5×5×5 k-mesh, spin-polarised): 5 s on 4 vCPUs (Intel Xeon).", "PBE+D3 relaxation, 2 runs (2 atoms): 2 s (5×5×5 k-mesh, 5 steps) and 12 s (432 k-points, 2 steps) on 4 vCPUs (Intel Xeon).", "PBE+D3 single point with band energies, 2 runs (2 atoms, 5×5×5 k-mesh): 2 s (bands at 2 k-points) and 3 s (bands at 47 k-points) on 4 vCPUs (Intel Xeon).", "s-dftd3, D3 dispersion energies at several volumes (2 atoms): 1 s on 4 vCPUs (AMD EPYC).", "Together these used 1.7 vCPU-minutes."]}}